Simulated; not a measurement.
{"material": "amorphous Sb₃₄As₂₃Se₄₃", "family": "selector and phase-change alloys", "design": {"base": "Se", "second": "Sb", "second_percent": 34, "third": "As", "third_percent": 23, "fourth": null, "fourth_percent": 0}, "nominal_atomic_percent": {"As": 23.0, "Sb": 34.0, "Se": 43.0}, "method": "One cell of this glass, which learned potentials quenched from the melt and DFT then relaxed. One cell's values scatter about the glass's. The melts were cooled under a load, which was chosen to bring six trial glasses near their measured densities. So fast a quench leaves more disorder than a real glass has, and the composition may really crystallise or unmix. VASP then calculated the cells in r²SCAN+rVV10 at one k-point, without spin. A cell counts as relaxed if no force is over 0.15 eV/Å. A learned potential proposes how the ions follow a strain or a field, and directions in which it slides are pinned. That can leave one cell's modulus a fifth too high. The moduli are Voigt's averages, an upper bound. Neighbours are counted within 0.4 Å of the sum of their covalent radii but not across four-membered rings, and their means are over the atoms. The mean bond length averages each kind of bond's median. The formation energy is from the elements' crystals and molecules, whose runs had their own cutoff and k-meshes, with no correction. The electrons' responses are plain r²SCAN's. The spectrum is of independent electrons on a finer mesh, with the empty bands raised by HSE06's shift. Tauc's line is fitted where α is 100,000 to 400,000 per cm. The index is at 1550 nm, from that spectrum alone. The index leaves out the defects' absorption, below the Tauc gap or under 0.25 eV in r²SCAN. A nearly gapless cell's index can be a fifth from the others'.", "check_against_measurements": {"summary": "Against measurements on chalcogenide films and glasses, this method's mean error, and its root-mean-square error in a change, were: density 3% low and 4% (32 cases, and 1 with no value); Young's modulus 14% low and 20% (32 cases); index 7% high and 11% (18 cases); dielectric constant κ 4% high and 24% (8 cases, and 2 with no value); Tauc gap 22% low and 29% (27 cases). Over amorphous materials of all sorts, they were 1% high and 2% for 50 bond lengths, and 1% high and 13% for 53 coordination numbers. Between like materials the Tauc gap did no better than predicting no change. There were too few cases to judge dielectric constant κ. No formation energy or thermal conductivity was compared.", "properties": {"density": {"bar": "met", "least_change_taken_as_resolved": "10%"}, "Young's modulus": {"bar": "missed, with an error in a change of 20%, against a bar of 13% and 44% for predicting no change", "least_change_taken_as_resolved": "22%"}, "refractive index": {"bar": "missed, with an error in a change of 11%, against a bar of 3.5% and 22% for predicting no change", "least_change_taken_as_resolved": "13%"}, "mean bond length": {"bar": "missed, with an error in a change of 2.7% among films, against a bar of 2% and 22% for predicting no change", "least_change_taken_as_resolved": "4%"}, "mean coordination number": {"bar": "missed, with an error in a change of 13% (15% among films), against a bar of 10% and 69% for predicting no change", "least_change_taken_as_resolved": "17%"}}, "failed": {"Tauc gap, between like materials": "an error in a change of 29%, against a bar of 9% and 24% for predicting no change"}}, "atoms_in_the_cell": {"As": 23, "Sb": 33, "Se": 42}, "density_g_per_cm3": 5.266, "youngs_modulus_gpa": 23.006, "mean_coordination": 2.694, "mean_bond_length_angstrom": 2.62, "formation_energy_ev_per_atom": -0.082, "static_dielectric_constant": 27.997, "refractive_index": 3.787, "tauc_gap_ev": 0.929, "bulk_modulus_gpa": 19.242, "shear_modulus_gpa": 8.844, "electronic_dielectric_constant": 12.785, "hse06_gap_between_levels_at_gamma_ev": 0.965, "failures": [], "structure_from_the_learned_potential": {"cubic_cell_side_angstrom": 14.122, "positions_angstrom": {"As": [[2.381, 0.021, 12.406], [13.702, 2.792, 1.8], [12.532, 11.053, 1.905], [9.485, 4.179, 10.408], [12.683, 8.399, 4.358], [4.191, 5.948, 4.848], [3.614, 6.746, 7.091], [11.464, 10.175, 5.565], [0.618, 11.362, 6.163], [9.806, 9.954, 13.523], [13.712, 10.124, 11.547], [1.596, 8.027, 6.597], [13.039, 3.386, 8.751], [11.782, 8.749, 2.088], [0.133, 6.998, 9.521], [14.058, 6.325, 7.208], [13.293, 9.229, 9.235], [0.868, 1.88, 3.682], [12.046, 4.438, 2.616], [5.823, 3.509, 8.725], [14.087, 1.392, 9.745], [1.315, 9.96, 8.148], [10.209, 3.079, 1.56]], "Sb": [[4.224, 8.285, 3.475], [6.934, 8.226, 2.296], [1.262, 4.032, 0.142], [1.405, 12.364, 1.177], [13.701, 7.509, 0.707], [7.245, 1.487, 7.737], [11.015, 5.614, 5.905], [2.882, 6.79, 10.019], [7.535, 0.042, 11.372], [5.513, 3.807, 11.388], [13.648, 13.861, 7.675], [7.555, 9.87, 10.256], [10.753, 11.963, 3.692], [11.997, 0.403, 11.074], [11.576, 1.057, 6.045], [1.288, 3.985, 7.591], [6.139, 13.546, 4.324], [7.842, 5.84, 0.358], [7.689, 3.806, 4.245], [5.658, 8.031, 12.406], [11.861, 1.178, 0.62], [1.06, 9.426, 4.252], [7.467, 1.658, 0.863], [3.678, 0.846, 9.242], [5.653, 8.503, 7.438], [9.635, 12.875, 8.754], [7.683, 11.493, 0.261], [3.146, 12.346, 6.447], [2.231, 9.826, 12.222], [3.176, 3.226, 3.147], [9.138, 8.803, 5.626], [13.227, 4.959, 10.966], [7.863, 5.28, 8.531]], "Se": [[1.584, 9.796, 0.644], [3.589, 13.121, 4.006], [2.056, 5.401, 2.216], [8.233, 10.368, 2.999], [6.45, 5.778, 5.568], [8.02, 3.832, 12.358], [2.989, 2.182, 0.73], [13.796, 3.104, 5.338], [5.949, 1.944, 5.387], [5.661, 9.778, 0.627], [5.774, 14.056, 1.829], [6.43, 11.78, 11.841], [10.306, 1.312, 9.333], [9.414, 3.749, 6.912], [10.003, 10.55, 11.208], [11.437, 11.766, 14.042], [0.198, 13.354, 13.196], [2.316, 4.311, 10.261], [8.239, 7.651, 12.601], [12.013, 2.574, 12.561], [2.393, 7.244, 12.563], [12.657, 8.212, 12.545], [5.488, 1.132, 12.484], [3.565, 12.651, 13.847], [9.63, 6.62, 3.924], [4.677, 9.937, 9.27], [11.845, 5.506, 0.47], [9.146, 1.401, 2.988], [9.113, 14.1, 13.479], [6.161, 3.977, 2.184], [9.53, 13.399, 6.213], [5.725, 6.362, 10.274], [2.515, 12.884, 10.322], [10.324, 7.442, 7.583], [10.814, 6.071, 10.889], [12.614, 13.804, 4.048], [2.512, 0.789, 6.926], [12.13, 12.123, 8.916], [5.757, 13.584, 8.467], [8.213, 10.588, 7.848], [4.91, 9.937, 5.347], [5.29, 6.112, 0.0]]}}, "structure_relaxed_by_dft": {"cubic_cell_side_angstrom": 14.188, "positions_angstrom": {"As": [[2.398, 14.177, 12.384], [13.804, 2.91, 1.826], [12.669, 11.142, 1.908], [9.531, 4.14, 10.464], [12.695, 8.449, 4.416], [4.261, 6.038, 4.803], [3.634, 6.707, 7.099], [11.519, 10.297, 5.578], [0.645, 11.331, 6.199], [9.838, 10.058, 13.608], [13.67, 10.11, 11.63], [1.56, 7.982, 6.707], [13.092, 3.305, 8.836], [11.908, 8.828, 2.108], [0.164, 6.993, 9.68], [14.045, 6.31, 7.377], [13.266, 9.167, 9.309], [0.865, 1.902, 3.691], [12.06, 4.474, 2.677], [5.914, 3.555, 8.743], [14.185, 1.322, 9.8], [1.264, 9.942, 8.271], [10.295, 3.064, 1.531]], "Sb": [[4.399, 8.433, 3.53], [7.044, 8.329, 2.255], [1.303, 4.252, 0.221], [1.389, 12.417, 1.107], [13.784, 7.515, 0.728], [7.321, 1.509, 7.762], [10.999, 5.778, 5.915], [2.995, 6.812, 10.034], [7.545, 0.036, 11.409], [5.51, 3.848, 11.424], [13.75, 13.85, 7.707], [7.66, 9.919, 10.373], [10.856, 12.057, 3.66], [12.042, 0.32, 11.08], [11.677, 1.052, 6.112], [1.274, 3.996, 7.67], [6.215, 13.643, 4.248], [7.876, 5.886, 0.344], [7.689, 3.775, 4.257], [5.635, 8.101, 12.529], [12.036, 1.23, 0.645], [1.078, 9.294, 4.391], [7.448, 1.678, 0.793], [3.706, 0.882, 9.21], [5.724, 8.499, 7.549], [9.701, 12.91, 8.749], [7.703, 11.636, 0.191], [3.177, 12.373, 6.49], [2.158, 9.876, 12.246], [3.192, 3.293, 3.186], [9.159, 8.942, 5.621], [13.264, 4.901, 11.065], [7.951, 5.341, 8.601]], "Se": [[1.515, 9.809, 0.616], [3.666, 13.11, 4.048], [2.115, 5.529, 2.345], [8.345, 10.435, 2.942], [6.469, 5.719, 5.63], [8.036, 3.872, 12.413], [2.982, 2.337, 0.727], [13.845, 3.102, 5.366], [5.992, 1.947, 5.436], [5.663, 9.848, 0.621], [5.712, 14.188, 1.785], [6.435, 11.821, 11.912], [10.411, 1.285, 9.293], [9.469, 3.839, 6.975], [10.076, 10.638, 11.283], [11.503, 11.849, 14.127], [0.212, 13.37, 13.169], [2.378, 4.317, 10.282], [8.246, 7.716, 12.682], [11.954, 2.505, 12.565], [2.467, 7.312, 12.599], [12.686, 8.154, 12.633], [5.519, 1.126, 12.546], [3.553, 12.639, 13.815], [9.608, 6.823, 3.953], [4.624, 9.828, 9.399], [11.826, 5.566, 0.538], [9.171, 1.36, 2.896], [9.112, 14.151, 13.488], [6.168, 3.946, 2.21], [9.639, 13.418, 6.22], [5.726, 6.372, 10.382], [2.628, 12.936, 10.3], [10.324, 7.582, 7.613], [10.9, 6.051, 10.882], [12.657, 13.946, 4.011], [2.513, 0.796, 6.908], [12.189, 12.081, 8.865], [5.779, 13.667, 8.455], [8.008, 10.686, 7.938], [5.008, 10.011, 5.486], [5.314, 6.141, 0.04]]}}, "run_times": ["melt and quench on a learned NEP in LAMMPS, and an anneal on PET-MAD-S 1.6, 6 runs (98 to 102 atoms): 1,102 to 1,167 s each on 4 vCPUs (AMD EPYC).", "r²SCAN+rVV10 relaxation in VASP, 6 runs (98 to 102 atoms): 431 to 1,060 s each on 16 vCPUs (AMD EPYC, Intel Xeon).", "r²SCAN response to a field in VASP, 3 runs (98 to 102 atoms): 1,779 to 3,128 s each on 16 vCPUs (AMD EPYC).", "r²SCAN+rVV10 force constants in VASP, 3 runs (98 to 102 atoms): 443 to 846 s each on 16 vCPUs (AMD EPYC).", "r²SCAN+rVV10 elastic constants in VASP, 6 runs (98 to 102 atoms): 630 to 1,368 s each on 16 vCPUs (AMD EPYC).", "HSE06 levels in VASP, 4 runs (98 to 102 atoms): 158 to 191 s each on 16 vCPUs (AMD EPYC, Intel Xeon).", "r²SCAN optical spectrum in VASP, 4 runs (98 to 102 atoms): 406 to 783 s each on 16 vCPUs (AMD EPYC).", "r²SCAN response to a field in VASP, with no result: 90 s on 16 vCPUs (Intel Xeon)."]}